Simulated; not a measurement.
{"property": "migration barrier, by several methods", "host": "SnO2", "host_structure": "rutile", "defect": "interstitial Ni", "charge": 2, "unpaired_electrons": 2, "definition": "The highest point of the lowest path that was found on which the guest can travel without end in at least one direction, counted from the defect's lowest form (a form is a relaxed local minimum), at a fixed charge and spin. As for diffusion in equilibrium, the path needn't pass through that form, though a guest that starts there has to get out of it first. The guest may take a host atom's site while that atom stays beside it (within 3.3 Å for the lowest form, unless the path has a lower one, and about 4.7 Å on the way, or 0.3 Å more in the larger cell). It leaves out the energy to form the defect, and any trapping at others. That path is r²SCAN's, for travel along [0 0 1]. A rough first look in r²SCAN tried the charges +2, +1 and 0, and set aside +1 and 0, for which it had no lowest form that held its carriers. This one was taken as the only one left. It needn't be the stable one at a given Fermi level.", "in_every_method": "The structures are r²SCAN's, in fixed supercells on the host's r²SCAN lattice, and the other methods' values are at those. A method shares the doubts of those that it builds on. There is no zero-point, thermal or spin–orbit term, and the two functionals have no added dispersion term. The number of unpaired electrons is held. A charged cell has a uniform background, and no correction, which would nearly cancel in a barrier.", "check_against_measurements": "The only measured barriers of interstitials in oxides were of H, Li and He in TiO₂, SnO₂ and In₂O₃. The methods agreed far better with each other than with those. The search can miss a lower form or path, which no later method would mend, and a measured barrier can include trapping or be along a harder direction.", "methods": [{"method": "r²SCAN", "program": "dft", "how": "Plane-wave PAW DFT, on the host's r²SCAN lattice, with the supercell fixed and all atoms free. Forms were relaxed from many starts and joined by climbing-image elastic bands, in r²SCAN at 420 eV, in 72 sites with one mean-value k-point. The search then went on from its low forms and hops in 270 sites with one mean-value k-point. In all it took 61 relaxations and 28 bands in r²SCAN. r²SCAN's barrier is from single points on the deciding structures, at 520 eV with 2×2×2 k-points. Those runs were made earlier, and aren't among the times below.", "known_error": "It missed 5 measured barriers in oxides by 0.42 eV on average (at worst 1.16 too low).", "doubts": ["Some of these results are doubtful; see the notes after them."], "barrier_eV": 0.88, "notes_on_the_results": {"doubts": ["By the program's test, r²SCAN's top is a crossing of two electronic states, and not a smooth saddle."]}}, {"method": "HSE06", "program": "dft", "how": "r²SCAN's value, plus the change from r²SCAN to HSE06 in self-consistent single points, in 72 sites at 520 eV with one mean-value k-point.", "known_error": "It missed 5 measured barriers in oxides by 0.44 eV on average (at worst 1.17 too low).", "barrier_eV": 0.8}, {"method": "RPA+ on r²SCAN's orbitals", "program": "dft", "how": "r²SCAN's value, plus the change from r²SCAN to exact exchange with random-phase correlation and a local short-range correction, evaluated once on r²SCAN's orbitals. That is for the whole cell of 72 sites at 500 eV, without the cores' correlation, at the one k-point (½, ½, 0).", "known_error": "It missed 5 measured barriers in oxides by 0.47 eV on average (at worst 1.16 too low). Another k-point moved its change by up to 0.24 eV in a test with a small gap, and by 0.03 or less in four others.", "barrier_eV": 0.78, "each_run_with_its_scf": ["22.9 minutes on 32 vCPUs, with 24 GiB", "21.8 minutes on 32 vCPUs, with 25 GiB"]}, {"method": "RPA+ on HSE06's orbitals", "program": "dft", "how": "HSE06's value, plus the change from HSE06 to exact exchange with random-phase correlation and a local short-range correction, evaluated once on HSE06's orbitals. That is for the whole cell of 72 sites at 500 eV, without the cores' correlation, at the one k-point (½, ½, 0).", "known_error": "It missed 5 measured barriers in oxides by 0.47 eV on average (at worst 1.16 too low). Other k-points moved its change by up to 0.05 eV in five hops in Si and Ge.", "barrier_eV": 0.81, "each_run_with_its_scf": ["29.8 minutes on 32 vCPUs, with 36 GiB", "33.9 minutes on 32 vCPUs, with 36 GiB"]}, {"method": "CCSD(T) embedded in RPA+", "program": "dft", "how": "The value in RPA+ on HSE06's orbitals, plus the change when coupled cluster with singles, doubles and perturbative triples replaces it for 64 electrons on and around 1 Ni and 6 O, in the same cell and at the same k-point. It keeps about 8 to 11 virtual natural orbitals for each occupied one, with an MP2 correction for more. The rest of the crystal stays in RPA+.", "known_error": "It missed 5 measured barriers in oxides by 0.46 eV on average (at worst 1.13 too low). A larger region or more virtual orbitals moved it by up to 0.03 eV in five simple closed-shell hops.", "barrier_eV": 0.83, "each_run_with_its_scf_and_rpa": ["107.5 minutes on 60 vCPUs, with 60 GiB", "127.5 minutes on 60 vCPUs, with 83 GiB"]}], "warnings_in_those_runs": {"correlation_precision": "With these settings, the correlated method runs partly below double precision."}, "structures": {"about": "r²SCAN's places in the smaller cell, in Å, of the atoms near the change, at the minimum and then at the saddle, where like atoms are paired by nearness. The saddle needn't lie beside the minimum, so the arrows needn't show a single hop, and an atom's periodic image may be nearer to the guest than the place that is shown. A star marks CCSD(T)'s region.", "unit_cell_ang": [[4.76, 0.0, 0.0], [0.0, 4.76, 0.0], [0.0, 0.0, 3.2]], "supercell_ang": [[9.52, 0.0, 0.0], [0.0, 9.52, 0.0], [4.76, 4.76, 9.601]], "atoms": ["Ni* 0.00 0.00 0.00 → -0.01 0.00 0.80", "O* -1.06 -1.59 0.00 → -0.98 -1.49 0.06", "O* 1.06 1.60 0.00 → 0.97 1.48 0.06", "O* 1.34 -0.81 1.46 → 1.48 -0.97 1.53", "O* -1.34 0.81 1.46 → -1.49 0.97 1.53", "O* 1.33 -0.81 -1.46 → 1.45 -0.88 -1.53", "O* -1.34 0.81 -1.46 → -1.46 0.88 -1.53", "Sn 2.63 0.07 0.00 → 2.60 0.03 -0.05", "Sn -2.63 -0.06 0.00 → -2.61 -0.03 -0.05", "Sn -0.01 2.48 1.63 → -0.04 2.60 1.65", "Sn 0.00 -2.48 1.63 → 0.03 -2.60 1.65", "O -0.92 -1.49 3.18 → -0.88 -1.46 3.13", "O 0.91 1.49 3.18 → 0.87 1.45 3.13", "Sn 0.00 -2.48 -1.63 → 0.01 -2.38 -1.61", "Sn -0.01 2.48 -1.63 → -0.02 2.38 -1.61"]}, "run_times": ["r²SCAN single point, in the DFT code, 2 runs (73 atoms): 16 to 18 s each on 16 vCPUs (AMD EPYC).", "HSE06 single point, in the DFT code, 2 runs (73 atoms): 86 to 131 s each on 16 vCPUs (AMD EPYC).", "RPA+ single point on r²SCAN's orbitals, in the DFT code, 2 runs (73 atoms): 1,311 to 1,373 s each on 32 vCPUs (AMD EPYC).", "RPA+ single point on HSE06's orbitals, in the DFT code, 2 runs (73 atoms): 1,790 to 2,033 s each on 32 vCPUs (AMD EPYC).", "CCSD(T) within RPA+ single point on HSE06's orbitals, in the DFT code, 2 runs (73 atoms): 6,450 to 7,651 s each on 60 vCPUs (Intel Xeon)."]}